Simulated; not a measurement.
{"formula": "YRhAg", "space_group": "P6_3/mmc", "property": "optical response and colour of a metal", "method": {"name": "r²SCAN", "program": "dft", "known_error": "In our tests on 21 metals, its reflectance near 633 nm missed the measured one by 4 percentage points in the median, but by 19 to 28 in copper, TiN and AuAl₂, and in an earlier test by 38 in VN."}, "notes": ["The spectrum is that of independent particles, without local fields or spin–orbit coupling. The free electrons' damping isn't calculated, but taken as 0.1 eV. The transitions between bands are smeared by 0.1 eV, and their lifetimes, which would smooth peaks and dips, are left out.", "A reflectance is a flat surface's at normal incidence, and the colour is that of its mirror reflection in daylight. They and ε are means over polarisations. The film is free-standing and has that mean ε, and the sunlight is AM1.5G. The sphere is far smaller than the wavelength, and a value for a range is a mean over photon energy.", "r²SCAN puts the filled d bands of Ag too high, so any transitions from them begin too low, in a true metal by some tenths of an eV.", "The lowest plasmon is taken as the first energy at which ε₁ rises through zero with an ε₂ under 2, or under 5 if that zero is sharp. The strongest peak of energy loss can lie far higher. Over 8 eV ε₁ often grazes zero, so the plasmon can be many eV wide, and another zero could have counted. Its energy hasn't been tested against measurement."], "structure": {"cell": {"a": 4.882, "c": 5.615}, "sites": [["Y", "2c", "1/3", "2/3", 0.25], ["Rh", "2d", "1/3", "2/3", 0.75], ["Ag", "2a", 0, 0, 0]], "relaxed_in": "r²SCAN", "starting_structure": "a calculated one from the Alexandria database"}, "values": {"unscreened_plasma_energy_of_free_electrons_eV": 4.72, "least_unscreened_plasma_energy_over_polarisations_eV": 4.37, "polarisation_of_plasmon_and_onset": "across c", "lowest_plasmon_eV": 11.4, "interband_onset_eV": null, "reflectance_percent": {"450 nm": 58, "550 nm": 57, "633 nm": 56, "650 nm": 56}, "permittivity_at_633_nm": {"ε1": 0.81, "ε2": 23}, "interband_ε2": {"0.5 eV": 44, "0.75 eV": 34, "1 eV": 17, "1.25 eV": 16, "1.5 eV": 17, "2 eV": 22, "3 eV": 13, "5 eV": 3.7}, "colour_CIELAB": {"L*": 80, "a*": 0, "b*": 0, "C*": 0}, "sunlight_absorbed_by_an_opaque_piece_percent": 41, "daylight_through_a_10_nm_film_percent": 20, "width_of_hyperbolic_range_eV": 0.0, "absorption_of_a_small_sphere_in_water_um2_per_um3": {"400 to 700 nm": 15, "700 to 1350 nm": 6.4}, "mean_interband_ε2_from_800_to_2500_nm": 24}, "ground_state": {"method": "r²SCAN", "program": "dft", "energy_above_hull_meV_per_atom": 101, "magnetic_order": "none"}, "notes_on_the_results": {"notes": ["The free electrons' plasma energy is 4.72 eV (4.9 across c and 4.4 along c). The plasmon is given for light polarised across c, where the crystal conducts best. That polarisation's ε₁ first rises through zero at 1.51 eV, but with an ε₂ of 14 that is too damped to count as a plasmon. The lowest zero that is sharp, or has little loss, is the plasmon at 11.40 eV. By axis, the lowest plasmons are: none under 8 eV (a zero at 1.51 eV is too damped) across c and 5.11 eV (a zero at 0.92 eV is too damped) along c.", "Up to 8 eV, the mean ε₂ of the transitions between bands has local peaks of 24 at 1.9 eV and 9.8 at 5.6 eV. For light polarised across c, the ε₂ of the transitions between bands is already over 1 at 0.3 eV, the lowest energy that is looked at, so no onset is given. A clear window, in which it stays under 1 just above the plasmon, is looked for only where the plasmon lies under 5 eV.", "At 633 nm, by axis, ε is −2.6 + 20i across c and 7.7 + 29i along c.", "Between 0.5 and 5 eV, a small sphere of it in water absorbs with its most prominent peak at 4.56 eV, where its cross-section for each volume is 87 μm² per μm³ and ε is −3.5 + 4.6i for the polarisation that absorbs most. The sphere's plasmon needs ε₁ near −3.5 and a small ε₂.", "From 0.93 eV to 1.50 eV, ε₁ is negative for one polarisation and positive for another, and that is the widest of several such stretches. But to count as hyperbolic it has to be larger in size than ε₂ in both, and no such range is 0.05 eV wide. Within that stretch it comes nearest at 1.20 eV, where ε is −13 + 16i across c and 14 + 19i along c."]}, "run_times": {"this_property": ["r²SCAN single point with independent-particle optics (6 atoms, 648 k-points, 103 bands, k·p interpolation between the k-points): 50 s on 4 vCPUs (AMD EPYC)."]}}